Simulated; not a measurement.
{"formula": "PaCo2Ni", "space_group": "P4/mmm", "property": "Bader charges", "method": {"name": "r²SCAN, with Bader's analysis of the density", "program": "our DFT code", "known_error": "In our tests on over 100 crystals, our DFT code's and VASP's mean charges of an element differed by 0.01 e in the median, and by about 0.3 e at most, in perchlorates, where our DFT code's match a calculation with all the electrons."}, "notes": ["A Bader charge is not an oxidation state: in a salt it's usually smaller, and in an alloy it also counts how the atoms share the space.", "Our own script averages the atoms' charges, and gives any maximum of the density on a bond between two like atoms of a non-metal or metalloid to those atoms.", "Electrons between the atoms, as in an electride, count as an atom's unless the density has a maximum there.", "The values leave out spin–orbit coupling.", "The remaining notes are on the crystal's structure and ground state.", "Few compounds of Pa have been made, so a missing competing phase is likelier than usual.", "r²SCAN puts the magnetic metals Cr, Fe and Co too low in energy beside many of their compounds, so one that has been made can seem unstable, most of all where that element is among its competing phases.", "DFT can miss strong correlation in the 5f bands of protactinium, so the real states at the Fermi level may be quite different.", "r²SCAN can give a metal moments that are too large, or that the real one lacks, and can choose the wrong order."], "values": {"mean_charges_e": {"Pa": 1.13, "Co": -0.36, "Ni": -0.42}, "mean_basin_volumes_Å3": {"Pa": 17.6, "Co": 12.2, "Ni": 12.4}}, "structure": {"cell": {"a": 3.846, "c": 3.681}, "sites": [["Pa", "1a", 0, 0, 0], ["Co", "2e", 0, 0.5, 0.5], ["Ni", "1c", 0.5, 0.5, 0]], "relaxed_in": "r²SCAN", "starting_structure": "a calculated one from the Open Quantum Materials Database"}, "ground_state": {"method": "r²SCAN", "program": "our DFT code", "energy_above_hull_meV_per_atom": 39, "magnetic_order": "ferrimagnetic"}, "run_times": {"this_property": ["Our DFT code, r²SCAN single point with Bader charges (4 atoms, 3,744 k-points, spin-polarised): 1.8 min on 4 vCPUs (Intel Xeon)."]}}